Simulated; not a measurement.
{"formula": "ScZr2SnC", "space_group": "P4/mmm", "property": "electric field gradients and quadrupole couplings", "method": {"name": "r²SCAN", "program": "dft", "known_error": "In our tests on 74 crystals, 83 quadrupole couplings of various elements lay typically 10% from the measured ones, and within 25% four times in five, though small ones can be far off."}, "notes": ["The gradients are for atoms at rest. Vzz is the tensor's principal value of largest size. A coupling is the size of eQVzz/h, for the isotope's tabulated quadrupole moment Q (Stone, IAEA, INDC(NDS)-0833, 2021).", "Spin–orbit coupling is left out, which can move the gradients at and beside Sn. In our tests it moved some heavy elements' by next to nothing, and Bi's in Bi₂Se₃ by over half."], "caution": "Some of these results are doubtful; see the notes after them.", "values": {"sites": {"Sc": {"Vzz_1e21_V_per_m2": -9.84, "asymmetry": 0.0, "Vzz_axis": "along c (towards a neighbouring C)", "isotope": "45Sc", "quadrupole_coupling_size_MHz": 52.3, "highest_NQR_line_MHz": 11.2}, "Zr": {"Vzz_1e21_V_per_m2": -25.5, "asymmetry": 0.21, "isotope": "91Zr", "quadrupole_coupling_size_MHz": 109, "highest_NQR_line_MHz": 32.3}, "Sn": {"Vzz_1e21_V_per_m2": -1.2, "asymmetry": 0.0}, "C": {"Vzz_1e21_V_per_m2": 0.64, "asymmetry": 0.0}}}, "structure": {"cell": {"a": 4.561, "c": 4.511}, "sites": [["Sc", "1a", 0, 0, 0], ["Zr", "2e", 0, 0.5, 0.5], ["Sn", "1c", 0.5, 0.5, 0], ["C", "1b", 0, 0, 0.5]], "relaxed_in": "r²SCAN", "starting_structure": "a calculated one from the Alexandria database"}, "ground_state": {"method": "r²SCAN", "program": "dft", "energy_above_hull_meV_per_atom": 116, "magnetic_order": "none"}, "notes_on_the_results": {"notes": ["At Zr, Sn and C, a coarser mesh of k-points may change the gradient by up to a quarter, or by 0.04 × 10²¹ V/m² where it is small."]}, "run_times": {"this_property": ["r²SCAN single point with electric field gradients, 2 runs (5 atoms): 25 s (2,016 k-points) and 41 s (4,056 k-points) on 4 vCPUs (Intel Xeon)."]}}